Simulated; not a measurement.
{"formula": "LaZnGa", "space_group": "P6_3/mmc", "property": "Raman spectrum", "method": {"name": "harmonic modes at Γ, from force constants by perturbation theory in r²SCAN", "program": "The DFT code, with our own scripts for the modes and their symmetries", "known_error": "In our tests on 8 metals, half of 23 measured Raman lines were met within 2.1%, but three were 13 to 15% off; none of those crystals had an imaginary mode at Γ."}, "notes": ["The lines' areas aren't calculated.", "The k-points can move a metal's low modes far: in our tests a denser mesh raised one by half in one metal, and made a large imaginary one real in another.", "The remaining notes are on the crystal's structure and ground state.", "A real form can lie above another if it is made at high pressure or temperature. DFT can also misrank two forms, as r²SCAN puts rutile above anatase, and hcp Co above bcc."], "caution": "Some of these results are doubtful; see the notes after them.", "values": {"lines_allowed_by_symmetry": 2, "strongest_line_cm-1": null, "strongest_line_percent_of_area": null, "strongest_line_efficiency_1e-9_per_cm_per_sr": null, "total_efficiency_1e-9_per_cm_per_sr": null, "lines": [{"frequency_cm-1": 92, "symmetry": "E2g", "kinetic_energy_and_motion": "Zn 53%, Ga 47%"}, {"frequency_cm-1": 193, "symmetry": "E2g", "kinetic_energy_and_motion": "Ga 53%, Zn 47%"}], "optical_modes_by_where_symmetry_allows_them": {"Raman": "2E2g", "infrared": "2A2u + 2E1u", "neither Raman nor infrared": "2B1g + B2u + E2u"}}, "structure": {"cell": {"a": 4.493, "c": 8.049}, "sites": [["La", "2a", 0, 0, 0], ["Zn", "2c", "1/3", "2/3", 0.25], ["Ga", "2d", "1/3", "2/3", 0.75]], "relaxed_in": "r²SCAN", "starting_structure": "a calculated one from the Materials Project"}, "ground_state": {"method": "r²SCAN", "program": "dft", "energy_above_hull_meV_per_atom": 24, "magnetic_order": "none"}, "notes_on_the_results": {"notes": ["In r²SCAN the crystal has no gap, so any laser would be in resonance.", "An imaginary frequency means that in r²SCAN the crystal would distort along that vibration. Moving the atoms along the vibration at 112i cm⁻¹ would lower the space group to P6_3mc.", "An imaginary mode, A2u at 112i cm⁻¹, isn't Raman-active, and so isn't among the lines.", "Its harmonic spectrum, by frozen waves, has a mode of 109i cm⁻¹ at Γ, so the crystal may distort at 0 K, and all of this is for the undistorted structure.", "The remaining notes are on the crystal's structure and ground state.", "The crystal lies 24 meV per atom above another structure of this formula, one built by analogy with a form of ErZnGa, in space group P6_3mc."]}, "run_times": {"this_property": ["r²SCAN DFPT Γ-point phonons with their ground state (6 atoms, 726 k-points): 2.4 min on 16 vCPUs (AMD EPYC)."]}}